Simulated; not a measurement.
{"formula": "C10H12ClNO2", "space_group": "P-1", "property": "effective masses", "method": {"name": "r²SCAN+rVV10 without spin–orbit coupling or phonons, as the bare bands' conductivity masses, averaged over each edge's carriers at 300 K", "program": "The DFT code and BoltzTraP2 26.3.1"}, "notes": ["A carrier's mass is the harmonic mean over directions.", "The distance to the next band is the least at one k-point, among the states within 0.1 eV of the edge.", "Coordinates of k are in the reciprocal axes of the conventional cell.", "The remaining notes are on the crystal's structure and ground state.", "In a crystal of molecules, the gap in r²SCAN+rVV10 was typically 35 to 45% narrower than by G₀W₀ in our tests."], "structure": {"cell": {"a": 5.216, "b": 7.132, "c": 13.831, "alpha": 78.28, "beta": 89.35, "gamma": 74.32}, "sites": [["C", "2i", 0.0183, 0.4764, 0.1803], ["C", "2i", 0.0188, 0.6309, 0.6432], ["C", "2i", 0.016, 0.9599, 0.8751], ["C", "2i", 0.0425, 0.7637, 0.4654], ["C", "2i", 0.1298, 0.3662, 0.2714], ["C", "2i", 0.1432, 0.0971, 0.6172], ["C", "2i", 0.1885, 0.954, 0.7876], ["C", "2i", 0.2459, 0.4092, 0.827], ["C", "2i", 0.2831, 0.5108, 0.6522], ["C", "2i", 0.3959, 0.4004, 0.7438], ["H", "2i", 0.0396, 0.8925, 0.1075], ["H", "2i", 0.1243, 0.6216, 0.4425], ["H", "2i", 0.1344, 0.4719, 0.1149], ["H", "2i", 0.1649, 0.0809, 0.1389], ["H", "2i", 0.1237, 0.8535, 0.9394], ["H", "2i", 0.2123, 0.8252, 0.4727], ["H", "2i", 0.282, 0.1614, 0.4459], ["H", "2i", 0.2532, 0.8058, 0.771], ["H", "2i", 0.3338, 0.274, 0.2782], ["H", "2i", 0.3632, 1.0067, 0.7967], ["H", "2i", 0.4035, 0.5048, 0.5879], ["H", "2i", 0.3992, 0.6901, 0.2501], ["O", "2i", 0.0272, 0.0875, 0.7029], ["O", "2i", 0.3698, 0.0039, 0.6059], ["N", "2i", 0.1007, 0.2595, 0.4459], ["Cl", "2i", 0.389, 0.2756, 0.9426]], "relaxed_in": "r²SCAN+rVV10", "starting_structure": "a measured one from the Crystallography Open Database"}, "values": {"electron_mass_mₑ": 5.1, "electron_masses_by_direction_mₑ": {"at 15° from [1−10]": 2.8, "at 4° from [110]": 5.0, "at 2° from the normal to the ab plane": 29}, "electron_density_of_states_mass_mₑ": 5.4, "effective_density_of_conduction_states_at_300_K_per_cm3": 3.1e+20, "conduction_bottom_at": "zone-boundary point k = (0, 0.5, 0)", "distance_to_the_next_conduction_band_eV": 0.05, "hole_mass_mₑ": 5.7, "hole_masses_by_direction_mₑ": {"at 28° from [01−1]": 3.0, "at 27° from [110]": 7.2, "at 26° from [1−1−1]": 19}, "hole_density_of_states_mass_mₑ": 5.8, "effective_density_of_valence_states_at_300_K_per_cm3": 3.5e+20, "valence_top_at": "zone-boundary point k = (0.5, 0, 0)", "distance_to_the_next_valence_band_eV": 0.06}, "ground_state": {"method": "r²SCAN+rVV10", "program": "dft", "energy_above_hull_meV_per_atom": 218, "magnetic_order": "none"}, "notes_on_the_results": {"notes": ["The remaining notes are on the crystal's structure and ground state.", "Its volume ends 9% smaller than in the measured structure from which it began. The calculation leaves out thermal and zero-point expansion."], "on_the_method": {"known_error": "We have no test on crystals of molecules or on bands as narrow as its electrons' and holes', whose masses depend strongly on the functional, and whose real carriers often hop as small polarons."}}, "run_times": {"this_property": ["r²SCAN+rVV10 single point with band energies, 4 runs (52 atoms, 24 k-points): from 16 s (bands at 62 k-points) to 41 s (bands at 288 k-points) on 16 vCPUs (AMD EPYC), summing to 2.1 min.", "BoltzTraP2, band interpolation and Boltzmann transport (52 atoms, 6 bands, 314 irreducible k-points): 2 s on 4 vCPUs (AMD EPYC).", "Together these used 33 vCPU-minutes."]}}